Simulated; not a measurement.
{"formula": "VCr2Ga", "space_group": "Ama2", "property": "surface energy and work function", "of": {"face": "(0 1 1)", "terminations": ["half a plane of V, with VCrGa at 1.18 Å beneath it as cut", "half a plane of V, with Cr2Ga at 1.23 Å beneath it as cut"]}, "method": {"name": "r²SCAN on a slab", "program": "dft", "known_error": "In our r²SCAN tests on four faces of Fe and Ni, work functions were 0.25 to 1.0 eV too low, and Fe's mean surface energy matched measurement; other magnets' are untested."}, "notes": ["The slab was started in the crystal's magnetic order, and no other was tried at the face.", "The surface stress is rough: in our test on one face of a metal, it went from 0.8 to 1.9 N/m with the mesh and the thickness.", "The moments are sizes, for each element's outermost atoms, however deep those lie. Each is within a sphere whose radius is about 0.4 of its atom's shortest bond, so a change in that bond at the face changes the value by that alone.", "The cut leaves half of one plane on each side, and a face that ends in a whole plane can have very different values.", "The cut breaks 25.7 V–Cr (2.39 to 3.02 Å), 12.9 Cr–Ga (2.65 to 2.76 Å), 12.9 V–Ga (2.66 to 2.76 Å), 8.6 Cr–Cr (2.90 to 2.93 Å) and 4.3 V–V (2.95 to 2.97 Å) bonds per nm², for the two new faces together.", "The slab's two sides differ, so its energy and stress are their means, and any pair of numbers is in the order of the terminations.", "The slab is bare and stoichiometric. A learned potential (PET-OMat) chose its cut and starting positions, from which r²SCAN relaxed it, with its middle held. A reconstruction may have been missed, and no other thickness was tried.", "The remaining notes are on the crystal's structure and ground state.", "r²SCAN puts the magnetic metals Cr, Fe and Co too low in energy beside many of their compounds, so one that has been made can seem unstable, most of all where that element is among its competing phases.", "r²SCAN can give a metal moments that are too large, or that the real one lacks, and can choose the wrong order.", "r²SCAN's large moments on Cr made several metals' volumes over 5% too large in our tests."], "caution": "The crystal's structure or ground state is in some doubt; see the notes after the results.", "structure": {"cell": {"a": 4.832, "b": 6.831, "c": 6.81}, "sites": [["V", "4b", 0.25, 0.1248, 0], ["Cr", "4a", 0, 0, 0.3772], ["Cr", "4b", 0.25, 0.3699, 0.2592], ["Ga", "4b", 0.25, 0.2459, 0.6293]], "relaxed_in": "r²SCAN", "starting_structure": "a calculated one from the Open Quantum Materials Database", "slab": {"atoms": 48, "thickness_A": 14.5, "surface_cell": {"a": 4.82, "b": 9.66, "gamma": 90.5}}}, "values": {"mean_surface_energy_J_per_m2": 2.01, "work_function_eV": [3.93, 3.95], "mean_tensile_surface_stress_averaged_over_directions_N_per_m": 1.2, "outer_atoms_move_out_from_slab_middle_A": [{"V": -0.04}, {"V": -0.04}], "moment_within_spheres_of_topmost_atoms_μB": [{"V": 2.24, "Cr": 2.94}, {"V": 2.23, "Cr": 3.05}], "their_moment_within_spheres_in_the_crystal_μB": [{"V": 1.79, "Cr": 2.56}, {"V": 1.79, "Cr": 2.75}]}, "ground_state": {"method": "r²SCAN", "program": "dft", "energy_above_hull_meV_per_atom": 59, "magnetic_order": "ferrimagnetic", "kind_of_order_is_decided_in_this_method": false}, "notes_on_the_results": {"notes": ["Another cut of this face gives 1.99 J/m², as the mean of its two sides.", "Another cut of this face gives 1.98 J/m², as the mean of its two sides.", "The remaining notes are on the crystal's structure and ground state.", "Another structure of this formula, one built by analogy with a form of Mn₂VGa, in space group Fm-3m, lies 43 meV per atom below the crystal.", "The magnetic order is undecided, since the lowest states are too close to rank with confidence.", "In its magnetic order, a distortion strains the crystal by up to 0.6% and shifts atoms by up to 0.06 Å, which is averaged out in the structure that is given."]}, "run_times": {"this_property": ["The learned potential PET-OMat, first guess at the structure, which DFT may not use (8 atoms): 12 s on 4 vCPUs (AMD EPYC).", "The learned potential PET-OMat, screening and relaxations of candidate slabs, 3 runs (at most 96 atoms): from 59 s (1 face) to 4.3 min (15 faces) on 16 vCPUs (AMD EPYC), summing to 6.3 min.", "r²SCAN relaxation in a fixed cell, 8 runs (spin-polarised, cell with vacuum): from 3.1 min (24 atoms, 64 k-points, 6 steps) to 9.8 min (48 atoms, 36 k-points, 8 steps) on 16 vCPUs (AMD EPYC), summing to 43 min.", "r²SCAN single point, 14 runs (spin-polarised): from 58 s (8 atoms, 2,016 k-points) to 9.4 min (32 atoms, 96 k-points, cell with vacuum) on 16 vCPUs, summing to 55 min.", "Together these used 28 vCPU-hours.", "These runs were for 8 cuts of its faces together."]}}